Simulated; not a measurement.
{"formula": "NiIrPt2", "space_group": "R3m", "property": "magnetic ground state among collinear orders", "method": {"name": "r²SCAN", "program": "dft", "known_error": "On metals of V to Ni other than oxides and halides in our tests, it told rightly whether a magnet has a net moment or is an antiferromagnet in 82 of 96, made strong magnets' net moments 14% too large on average, and gave moments to 13 of 22 that have no magnetic order. Its competing phases and elements may have used any of our builds. Put on one zero, their energies agreed within 0.13 meV per atom in nine of ten, but about one magnetic run in fifty ended in another state."}, "notes": ["The moments are spins alone, and a site's is that within a sphere whose radius is about 0.4 of its atom's shortest bond.", "A label such as Pt1 counts that element's sites, in the structure's order.", "The values with spin–orbit coupling rest on a further run, with no atom moved and the spins started along c. All the others leave it out.", "Plain r²SCAN's moments in the antiferromagnetic metals that we tested were about right where the measured ones are large, but 1 to 2 μB too high where those are about 2 μB or less. Plain r²SCAN also gives moments, small or large, to many metals that have no magnetic order."], "caution": "Some of these results are doubtful; see the notes after them.", "values": {"magnetic_order": "antiferromagnetic", "kind_of_order_is_decided_in_this_method": true, "net_moment_μB_per_formula_unit": 0.0, "site_moments_μB": {"Ni": [0.87, -0.87], "Ir": [0.08, -0.08], "Pt1": [0.16, -0.16], "Pt2": [0.22, -0.22]}, "with_spin_orbit": {"sizes_of_spin_moments_μB": {"Ni": 0.84, "Pt": 0.16}}, "without_it_on_the_same_k_points": {"sizes_of_spin_moments_μB": {"Ni": 0.86, "Pt": 0.19}}, "list_of_orders": [{"order": "the ground state's order (spins opposed in none of the Ni–Ni pairs at 2.72 Å, none at 4.71 Å and all at 8.93 Å)", "energy_meV_per_magnetic_atom": -7.9}, {"order": "parallel spins", "energy_meV_per_magnetic_atom": 0}, {"order": "spins opposed in 1/3 of the Ni–Ni pairs at 2.72 Å, 2/3 at 4.71 Å and 5/6 at 8.93 Å", "energy_meV_per_magnetic_atom": 12.8}, {"order": "spins opposed in 2/3 of the Ni–Ni pairs at 2.72 Å, 2/3 at 4.71 Å and 2/3 at 8.93 Å", "energy_meV_per_magnetic_atom": 19.8}]}, "structure": {"cell": {"a": 2.721, "c": 26.308}, "sites": [["Ni", "3a", 0, 0, 0], ["Ir", "3a", 0, 0, 0.2576], ["Pt", "3a", 0, 0, 0.5035], ["Pt", "3a", 0, 0, 0.7457]], "relaxed_in": "r²SCAN", "starting_structure": "a calculated one from the Alexandria database"}, "ground_state": {"method": "r²SCAN", "program": "dft", "energy_above_hull_meV_per_atom": 83}, "notes_on_the_results": {"notes": ["By their coarse meshes of k-points, the list's energies can be several meV off.", "Spins are parallel out to 8.16 Å, and opposed in all of the Ni–Ni pairs at 8.91 Å and in all at 9.32 Å. The spins form alternating (001) layers, 8.8 Å apart.", "This is the lowest state found from seven collinear starts. The list's distances and energies, per Ni, are from rougher runs with fewer k-points, on the structure relaxed from parallel spins. With the two compared states relaxed and with the full k-points, this state lies 9.7 meV per Ni below parallel spins. The list leaves out further states, from +27 up."]}}